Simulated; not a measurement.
{"formula": "Ta3Te4Se2", "space_group": "C2/m", "property": "plasma frequency and Fermi velocity", "method": {"name": "r²SCAN+rVV10", "program": "The DFT code and BoltzTraP2 26.3.1", "known_error": "In our tests on 28 metals, its plasma frequencies missed the measured ones by 13% in the median and were mostly too high, most of all in the magnets Fe and FeSn, at 1.7 and 2.6 times the measured."}, "notes": ["BoltzTraP2 interpolated the bands from 5007 irreducible k-points. The sums over the Fermi surface are at 300 K, without spin–orbit coupling. The plasma frequency is Drude's, unscreened. All electrons are taken to have one mean free path λ, which isn't calculated. Correlations that make electrons heavier are left out."], "caution": "The crystal's structure or ground state is in some doubt; see the notes after the results.", "structure": {"cell": {"a": 14.738, "b": 3.61, "c": 9.198, "beta": 111.06}, "sites": [["Ta", "2a", 0, 0, 0], ["Ta", "4i", 0.3606, 0, 0.7136], ["Te", "4i", 0.3003, 0, 0.3754], ["Te", "4i", 0.3543, 0, 1.0004], ["Se", "4i", 0.0229, 0, 0.3038]], "relaxed_in": "r²SCAN+rVV10", "starting_structure": "a calculated one, made by putting other elements into a structure from the Materials Project or the Crystallography Open Database and relaxing it with the learned potential PET-OMat"}, "values": {"plasma_frequency_eV": 2.28, "rms_fermi_velocity_1e5_m_per_s": 3.82, "resistivity_times_mean_free_path_1e-16_ohm_m2": 39.3, "lowest_plasma_frequency_eV": 1.19, "highest_plasma_frequency_eV": 3.4, "resistivity_times_mean_free_path_along_best_axis_1e-16_ohm_m2": 18.9, "resistivity_times_mean_free_path_along_worst_axis_1e-16_ohm_m2": 109}, "ground_state": {"method": "r²SCAN+rVV10", "program": "dft", "energy_above_hull_meV_per_atom": 9, "magnetic_order": "none"}, "notes_on_the_results": {"notes": ["The plasma frequency is 3.40 eV along b, 1.61 at 4° from c and 1.19 at 4° from the normal to the bc plane, with a root mean square of 2.28. On their own k-mesh, these sums have 0.35 states per eV and atom at the Fermi level.", "The resistivity times λ is 18.9 × 10⁻¹⁶ Ω m² along b, 70.6 at 8° from c and 109 at 8° from the normal to the bc plane, with a harmonic mean of 39.3.", "The remaining notes are on the crystal's structure and ground state.", "Another structure of this formula, one from our own calculations in space group Cm, lies 9 meV per atom below the crystal."]}, "run_times": {"this_property": ["r²SCAN+rVV10 single point with band energies, 12 runs (9 atoms, 225 k-points): from 13 s (bands at 104 k-points) to 73 s (bands at 1,669 k-points) on 16 vCPUs (AMD EPYC), summing to 6.2 min.", "BoltzTraP2, band interpolation and Boltzmann transport, 4 runs (9 atoms): from 3 s (5 bands, 104 irreducible k-points) to 21 s (6 bands, 1,812 irreducible k-points) on 4 vCPUs (AMD EPYC), summing to 32 s.", "BoltzTraP2, band interpolation and Boltzmann transport (9 atoms, 6 bands, 5,007 irreducible k-points): 51 s on 32 vCPUs (AMD EPYC).", "Together these used 2.1 vCPU-hours."]}}